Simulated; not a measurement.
{"formula": "Na10EuSn12", "space_group": "I-43m", "property": "infrared spectrum", "method": {"name": "r²SCAN, from the harmonic vibrations at Γ and the Born charges, with those charges from Berry phases, and with the electronic permittivity in PBEsol+U (U = 8.8 eV on Eu)", "program": "dft", "known_error": "In our tests of r²SCAN on 200 measured infrared and Raman lines of 41 crystals, half of the frequencies were within 1.6% and nine in ten within 7%, soft ones worst, but no intensity was compared with a measurement; none of those tests was on a magnet."}, "notes": ["By symmetry, the optical modes are 3A1 + 5E, seen in Raman spectra alone; 10T2, seen in both Raman and infrared spectra; and 2A2 + 7T1, seen in neither.", "The lines are at their harmonic, transverse frequencies. Stability away from Γ wasn't calculated. Intensities are areas, averaged over directions and for a mole of the formula as it's written. A relative one has the largest as 100, and is null where symmetry forbids the line. Only the main shares of the kinetic energy are given.", "The values leave out spin–orbit coupling.", "The remaining notes are on the crystal's structure and ground state.", "r²SCAN puts Eu's filled 4f levels too high, which narrows the gap of a compound of divalent Eu or closes it, and its volume can be 5% too small.", "With spin–orbit coupling a gap in r²SCAN is usually too narrow, so it needn't be nearer the real one than the gap without.", "r²SCAN can choose the wrong magnetic order, or give one to a crystal that really has none."], "caution": "Some of these results are doubtful; see the notes after them.", "structure": {"cell": {"a": 11.233}, "sites": [["Na", "8c", 0.1942, 0.1942, 0.1942], ["Na", "12d", 0.25, 0.5, 0], ["Eu", "2a", 0, 0, 0], ["Sn", "24g", 0.0912, 0.0912, 0.7211]], "relaxed_in": "r²SCAN", "starting_structure": "a measured one from the Crystallography Open Database"}, "values": {"infrared_active_lines": 10, "strongest_line_cm-1": 151, "its_intensity_km_per_mol": 937, "total_intensity_km_per_mol": 3420, "highest_polar_longitudinal_frequency_cm-1": 169, "lines": [{"frequency_cm-1": 26, "symmetry": "T1", "relative_intensity": null, "raman_active": false, "kinetic_energy": "Sn 97%"}, {"frequency_cm-1": 38, "symmetry": "T1", "relative_intensity": null, "raman_active": false, "kinetic_energy": "Sn 88%"}, {"frequency_cm-1": 51, "symmetry": "A2", "relative_intensity": null, "raman_active": false, "kinetic_energy": "Sn 77%, Na 23%"}, {"frequency_cm-1": 54, "symmetry": "E", "relative_intensity": null, "raman_active": true, "kinetic_energy": "Sn 89%"}, {"frequency_cm-1": 68, "symmetry": "T2", "relative_intensity": 0, "raman_active": true, "kinetic_energy": "Sn 87%"}, {"frequency_cm-1": 84, "symmetry": "T2", "relative_intensity": 0, "raman_active": true, "kinetic_energy": "Sn 50%, Eu 39%"}, {"frequency_cm-1": 85, "symmetry": "T1", "relative_intensity": null, "raman_active": false, "kinetic_energy": "Sn 55%, Na 45%"}, {"frequency_cm-1": 87, "symmetry": "E", "relative_intensity": null, "raman_active": true, "kinetic_energy": "Na 68%, Sn 32%"}, {"frequency_cm-1": 88, "symmetry": "T1", "relative_intensity": null, "raman_active": false, "kinetic_energy": "Sn 58%, Na 42%"}, {"frequency_cm-1": 93, "symmetry": "T2", "relative_intensity": 48, "raman_active": true, "kinetic_energy": "Na 78%, Eu 17%"}, {"frequency_cm-1": 101, "symmetry": "T2", "relative_intensity": 47, "raman_active": true, "kinetic_energy": "Sn 50%, Na 36%"}, {"frequency_cm-1": 105, "symmetry": "T1", "relative_intensity": null, "raman_active": false, "kinetic_energy": "Na 74%, Sn 26%"}, {"frequency_cm-1": 110, "symmetry": "A2", "relative_intensity": null, "raman_active": false, "kinetic_energy": "Na 77%, Sn 23%"}, {"frequency_cm-1": 113, "symmetry": "E", "relative_intensity": null, "raman_active": true, "kinetic_energy": "Sn 58%, Na 42%"}, {"frequency_cm-1": 113, "symmetry": "T2", "relative_intensity": 8, "raman_active": true, "kinetic_energy": "Na 77%"}, {"frequency_cm-1": 113, "symmetry": "A1", "relative_intensity": null, "raman_active": true, "kinetic_energy": "Sn 76%, Na 24%"}, {"frequency_cm-1": 134, "symmetry": "T2", "relative_intensity": 89, "raman_active": true, "kinetic_energy": "Na 78%, Sn 22%"}, {"frequency_cm-1": 135, "symmetry": "T1", "relative_intensity": null, "raman_active": false, "kinetic_energy": "Na 56%, Sn 44%"}, {"frequency_cm-1": 136, "symmetry": "E", "relative_intensity": null, "raman_active": true, "kinetic_energy": "Na 70%, Sn 30%"}, {"frequency_cm-1": 138, "symmetry": "T2", "relative_intensity": 0, "raman_active": true, "kinetic_energy": "Sn 71%, Na 24%"}, {"frequency_cm-1": 140, "symmetry": "T1", "relative_intensity": null, "raman_active": false, "kinetic_energy": "Na 68%, Sn 32%"}, {"frequency_cm-1": 143, "symmetry": "A1", "relative_intensity": null, "raman_active": true, "kinetic_energy": "Na 59%, Sn 41%"}, {"frequency_cm-1": 148, "symmetry": "T2", "relative_intensity": 67, "raman_active": true, "kinetic_energy": "Na 86%"}, {"frequency_cm-1": 151, "symmetry": "T2", "relative_intensity": 100, "raman_active": true, "kinetic_energy": "Na 71%, Sn 28%"}, {"frequency_cm-1": 152, "symmetry": "E", "relative_intensity": null, "raman_active": true, "kinetic_energy": "Sn 90%"}, {"frequency_cm-1": 169, "symmetry": "T2", "relative_intensity": 4, "raman_active": true, "kinetic_energy": "Sn 85%"}, {"frequency_cm-1": 171, "symmetry": "A1", "relative_intensity": null, "raman_active": true, "kinetic_energy": "Sn 83%, Na 17%"}]}, "ground_state": {"method": "r²SCAN", "program": "dft", "energy_above_hull_meV_per_atom": 0, "magnetic_order": "antiferromagnetic"}, "notes_on_the_results": {"notes": ["HSE06 gave no electronic permittivity. The response to a field didn't converge with the k-points of our usual mesh, and no finer one was run. So PBEsol stood in for HSE06, with a U of 8.8 eV on Eu. In our tests PBEsol+U's value was 8 to 34% above HSE06's in seven magnets, and 81% in one with a narrow gap, so it doesn't compare well with another crystal's in HSE06.", "The second strongest line, at 134 cm⁻¹, is 89% as strong as the strongest, so a small error could make them change places.", "The Born charges, as means over directions and each element's atoms, are 1.36 for Na, −1.20 for Eu and −1.03 for Sn. A line's dipole needn't follow from the mean Born charges, since their principal values run from 0.39 to 2.42 for Na and from −1.77 to −0.63 for Sn. A flat surface's strongest phonon polariton, at which the permittivity is −1, lies at 160 cm⁻¹.", "The remaining notes are on the crystal's structure and ground state.", "The spins lie 9.7 Å or more apart and hardly couple, so they would be paramagnetic at all but the lowest temperatures.", "The ground state's band edges weren't searched for again with spin–orbit coupling, so its gap with that may be too wide.", "At its size, the gap in r²SCAN is typically 20 to 40% too narrow, by our tests, and can be under half the real one."]}, "run_times": {"this_property": ["r²SCAN finite-difference Γ-point phonons with their ground state (46 atoms, 32 k-points, spin-polarised): 21 min on 16 vCPUs (AMD EPYC).", "r²SCAN single point with Berry-phase polarisation, 10 runs (46 atoms, 4×4×4 k-mesh, spin-polarised): 55 s to 4.8 min each on 16 vCPUs (AMD EPYC), summing to 37 min.", "HSE06 single point (46 atoms, 2×2×2 k-mesh, spin-polarised): 86 s on 16 vCPUs (AMD EPYC).", "HSE06 DFPT permittivity and Born charges with their ground state (46 atoms, 2×2×2 k-mesh, spin-polarised): 4.8 h on 32 vCPUs (AMD EPYC).", "PBEsol+U single point (46 atoms, 2×2×2 k-mesh, spin-polarised): 26 s on 4 vCPUs (AMD EPYC).", "PBEsol+U single point (46 atoms, 32 k-points, spin-polarised): 19 s on 16 vCPUs (AMD EPYC).", "PBEsol+U single point with band energies, 3 runs (46 atoms, 32 k-points, spin-polarised): from 64 s (bands at 9 k-points) to 3.8 min (bands at 53 k-points) on 16 vCPUs, summing to 6.6 min.", "PBEsol+U DFPT permittivity and Born charges with their ground state (46 atoms, 32 k-points, further k-points of its own for the field's response, spin-polarised): 4.0 min on 16 vCPUs (AMD EPYC).", "Together these used 172 vCPU-hours."]}}